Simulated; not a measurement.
{"formula": "Pa2AgAl3", "space_group": "P6_3/mmc", "property": "relaxed structure and formation energy", "method": {"name": "r²SCAN", "program": "dft", "known_error": "On compounds of Pa to Cm in our tests, with or without rVV10, it missed over 50 measured formation enthalpies by 0.07 to 0.08 eV per atom and 147 volumes by 2.2% on average. Its competing phases and elements may have used any of our builds. Put on one zero, their energies agreed within 0.13 meV per atom in nine of ten, but about one magnetic run in fifty ended in another state."}, "notes": ["A learned potential took the relaxation's first steps, and DFT finished it. No distortion of lower symmetry was looked for, except any that an order of spins or orbitals brings, so the crystal may be unstable against one.", "The values with spin–orbit coupling rest on a further run, with no atom moved and the spins started along c. All the others leave it out. With Pa to Cm we haven't tested the coupling's effect on the formation energy against measurement, and it can differ much between functionals and between programs.", "The hull is built from a list of measured and predicted phases of these elements, in the same method. Most of those were relaxed by a learned potential and then loosely by DFT, which in a few left the potential's cell as it was.", "In our tests the cohesive energies of 22 transition metals missed by 0.4 eV per atom on average, and a compound carries its elements' errors in proportion.", "In our tests the cohesive energies of Th to Cm missed by up to 1 eV per atom.", "The states at the Fermi level are averaged over about 0.1 eV.", "Our list of phases has no other structure of this formula, so none was compared.", "Few compounds of Pa have been made, so a missing competing phase is likelier than usual.", "A partly filled 5f shell has several states in r²SCAN, and a calculation can end in one that is up to 0.1 eV per atom above the lowest, with another gap and another ranking of the magnetic orders. In our tests, r²SCAN's volumes for metals with moments on uranium, plutonium or americium ran from 6% too small to 15% too large.", "Protactinium has no stable isotope, so this crystal is radioactive.", "DFT can miss strong correlation in the 5f bands of protactinium, so the real states at the Fermi level may be quite different."], "caution": "Some of these results are doubtful; see the notes after them.", "values": {"formation_energy_eV_per_atom": -0.274, "energy_above_hull_meV_per_atom": 0, "cohesive_energy_eV_per_atom": 4.67, "band_gap_eV": 0.0, "states_at_fermi_level_per_eV_per_atom": 0.8, "unenhanced_sommerfeld_coefficient_mJ_per_K2_per_mol_of_atoms": 1.89, "density_g_per_cm3": 9.06, "volume_Å3_per_atom": 19.88, "magnetic_order": "antiferromagnetic", "kind_of_order_is_decided_in_this_method": true, "net_moment_μB_per_formula_unit": 0.0, "formation_energy_with_spin_orbit_eV_per_atom": -0.275, "band_gap_with_spin_orbit_eV": 0.0, "states_at_fermi_level_with_spin_orbit_per_eV_per_atom": 0.92, "dimensions_of_bonding": 3, "is_polar": false, "nearest_neighbours_Å": {"Pa–Pa": 2.7, "Ag–Al": 2.73}, "neighbours": {"Pa": "4 Pa (1 at 2.70 and 3 at 3.63 Å), 9 Al (6 at 3.15 and 3 at 3.30 Å) and 3 Ag at 3.38 Å", "Ag": "6 Al at 2.73 Å and 6 Pa at 3.38 Å [icosahedron]", "Al": "2 Ag at 2.73 Å, 4 Al (2 at 2.74 and 2 at 2.96 Å) and 6 Pa (4 at 3.15 and 2 at 3.30 Å) [distorted icosahedron]"}, "lowest_mixture_of_other_formulas": [{"formula": "PaAl2", "space_group": "P6_3/mmc", "share_of_atoms": 0.714, "formation_energy_eV_per_atom": -0.341, "structure_is_by_analogy": true}, {"formula": "Ag", "share_of_atoms": 0.167}, {"formula": "Pa4Al", "space_group": "I4/m", "share_of_atoms": 0.119, "formation_energy_eV_per_atom": -0.144, "structure_is_by_analogy": true}], "energy_above_that_mixture_meV_per_atom": -13}, "structure": {"cell": {"a": 5.693, "c": 8.501}, "sites": [["Pa", "4f", "1/3", "2/3", 0.0913], ["Ag", "2a", 0, 0, 0], ["Al", "6h", 0.8269, 0.6538, 0.25]], "relaxed_in": "r²SCAN", "before_relaxation": {"source": "a calculated one from the Open Quantum Materials Database", "space_group": "P6_3/mmc", "cell": {"a": 5.687, "c": 8.558}, "sites": [["Pa", "4f", "1/3", "2/3", 0.0914], ["Ag", "2a", 0, 0, 0], ["Al", "6h", 0.8266, 0.6532, 0.25]]}}, "notes_on_the_results": {"notes": ["The formation energy is relative to tetragonal Pa, fcc Ag and fcc Al.", "The relaxed crystal is itself among the listed phases, one from OQMD.", "The moments on protactinium are the spins alone, without the orbital moment, which opposes the spin and is usually as large or larger. The real moments on protactinium, and their order, may be quite different, and in many such metals they vanish.", "DFT often gives a metal weak moments that the real one lacks, so this one's may not be real."]}, "run_times": {"relaxation_and_ground_state": ["The learned potential PET-MAD, first guess at the structure, which DFT may not use (12 atoms): 10 s on 4 vCPUs (AMD EPYC).", "r²SCAN single point, 4 runs (12 atoms): from 8 s (144 k-points, light settings) to 71 s (144 k-points, spin-polarised, light settings) on 4 vCPUs (Intel Xeon), summing to 2.3 min.", "r²SCAN single point, 6 runs (spin-polarised): from 9 s (12 atoms, 600 k-points) to 37 s (24 atoms, 300 k-points) on 16 vCPUs, summing to 2.5 min.", "r²SCAN relaxation, 3 runs (spin-polarised): from 16 s (12 atoms, 245 k-points, 5 steps) to 2.7 min (24 atoms, 300 k-points, 5 steps) on 16 vCPUs, summing to 3.7 min.", "r²SCAN single point, 3 runs (12 atoms, 144 k-points, spin-polarised, light settings): 2.2 to 3.5 min each on 4 vCPUs (Intel Xeon), summing to 8.9 min.", "r²SCAN single point, 2 runs (24 atoms, 72 k-points, spin-polarised, light settings): 51 to 68 s each on 16 vCPUs (Intel Xeon).", "r²SCAN single point with band energies (24 atoms, 300 k-points, bands at 108 k-points, spin-polarised): 3.1 min on 16 vCPUs (Intel Xeon).", "r²SCAN single point with density of states (24 atoms, 54 k-points, 432-point k-mesh for the density of states, spin-polarised): 42 s on 16 vCPUs (Intel Xeon).", "r²SCAN+SOC single point with density of states (24 atoms, 54 k-points, 432-point k-mesh for the density of states): 3.9 min on 16 vCPUs (Intel Xeon).", "Together these used 5.0 vCPU-hours."]}}